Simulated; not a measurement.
{"formula": "AuSe", "space_group": "C2/m", "property": "orbital make-up of the electronic states", "method": {"name": "r²SCAN+rVV10, with Löwdin's projections of the states", "program": "our DFT code", "known_error": "In our tests on 61 crystals, our DFT code and VASP agreed within 0.05 eV on a centre and 1 point on a share nine times in ten, but another choice of orbitals often changes a share by 10 to 60% of itself, and typically moves a centre by 0.1 eV, or by 0.3 for an early metal's d and 0.7 for a metal's p."}, "notes": ["Our DFT code projects the states on free atoms' orbitals, made orthogonal by Löwdin's method, and our own script averages over energy, so counts and shares are approximate.", "A shell's centre is the mean energy of the middle 80% of its filled states, over all its element's atoms, and its marks are the means around their 10% and 90% points. Its count includes its share of the bonds, so a formally empty shell has one too.", "Energies are from the Fermi level, and states are counted down to −12 eV, or −17 for Se 4p. A shell may have gaps between its marks, so its centre is a mean and needn't be a level. Weight in a distant band can pull a mark far out, and the centre too.", "Densities of states are of both spins, and are converged to about 5%, except beside narrow peaks and in dips. Those at the Fermi level are averaged over about 0.1 eV, so beside a steep edge they take in its tail.", "The rest of the states lies in shells that aren't named, such as most elements' outer s, or in no orbital, as between the atoms. Most metals' empty p shells aren't projected on, so their neighbours' counts and shares take in part of that weight.", "These states are calculated without spin–orbit coupling, which would split Au 5d and Se 4p."], "caution": "The crystal's structure or ground state is in some doubt; see the notes after the results.", "values": {"filled_shells": {"Au 5d": {"electrons_per_atom": 9.4, "centre_eV": -3.86, "lower_mark_eV": -6.0, "upper_mark_eV": -2.1}, "Se 4p": {"electrons_per_atom": 4.4, "centre_eV": -3.43, "lower_mark_eV": -6.3, "upper_mark_eV": -1.0}}, "states_at_the_fermi_level_per_eV_per_atom": 0.041, "mean_states_per_eV_per_atom_in_ranges_from_the_fermi_level": {"−1.5 to 0 eV": 0.55, "−0.3 to 0 eV": 0.092, "0 to 0.3 eV": 0.033, "0 to 1.5 eV": 0.26}, "shares_at_the_fermi_level_percent": {"Se 4p": 68, "Au 5d": 24, "the rest": 8}, "states_at_the_fermi_level_per_eV_per_atom_of_its_element": {"Au 5d": 0.019, "Se 4p": 0.056}}, "structure": {"cell": {"a": 8.333, "b": 3.685, "c": 6.344, "beta": 105.82}, "sites": [["Au", "2a", 0, 0, 0], ["Au", "2d", 0, 0.5, 0.5], ["Se", "4i", 0.1594, 0, 0.7312]], "relaxed_in": "r²SCAN+rVV10", "starting_structure": "a measured one from the Crystallography Open Database"}, "ground_state": {"method": "r²SCAN+rVV10", "program": "our DFT code", "energy_above_hull_meV_per_atom": 0, "magnetic_order": "none"}, "notes_on_the_results": {"notes": ["Within 1.5 eV of the Fermi level the density of states, per eV and atom and averaged over about 0.1 eV, is highest (1.06) at −1.30 eV. Within 1.5 eV of the Fermi level it is lowest (0.024) at +0.05 eV.", "The remaining notes are on the crystal's structure and ground state.", "The ground state's bands, in r²SCAN+rVV10, touch or overlap only slightly, and that functional can close a real gap."]}, "run_times": {"this_property": ["Our DFT code, r²SCAN+rVV10 single point with density of states (4 atoms, 726 k-points, 4,400-point k-mesh for the density of states): 19 s on 16 vCPUs (AMD EPYC)."]}}